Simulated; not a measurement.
{"formula": "SrCu2Au3", "space_group": "P6/mmm", "property": "Mössbauer parameters", "of": {"nucleus": "197Au"}, "method": {"name": "r²SCAN", "program": "dft", "known_error": "Those of linear gold(I) were 11 to 38% too small, and those of square-planar gold(III) up to 1.9 mm/s off, most of all where the measured one is near zero."}, "notes": ["Spin–orbit coupling is left out, which can move the gradients at and beside Au. In our tests it moved some heavy elements' by next to nothing, and Bi's in Bi₂Se₃ by over half.", "Where the asymmetry is near 1, the signs and Vzz's axis say little.", "The line was fitted to shifts from −1.47 to +2.45 mm/s, so one outside that range may be further off."], "values": {"sites": {"Au": {"isomer_shift_mm_per_s": null, "quadrupole_splitting_mm_per_s": -2.43, "Vzz_1e21_V_per_m2": -20.4, "asymmetry": 0.89, "Vzz_axis": "at right angles to c"}}}, "structure": {"cell": {"a": 5.672, "c": 4.115}, "sites": [["Sr", "1a", 0, 0, 0], ["Cu", "2c", "1/3", "2/3", 0], ["Au", "3g", 0.5, 0, 0.5]], "relaxed_in": "r²SCAN", "starting_structure": "a calculated one from the Open Quantum Materials Database"}, "ground_state": {"method": "r²SCAN", "program": "dft", "energy_above_hull_meV_per_atom": 46, "magnetic_order": "none"}, "notes_on_the_results": {"notes": ["The parameters are for atoms at rest. Velocities are for the γ ray of 77.3 keV. The splitting has the sign of eQVzz, for the ground level's tabulated quadrupole moment Q of +547 mb (Stone, IAEA, INDC(NDS)-0833, 2021).", "At Au the isomer shift comes out as +2.65 mm/s.", "By Löwdin's projections in the DFT code, Au's d orbitals hold 9.72 electrons, and dxy + dx²−y² − (dxz + dyz)/2 − dz² is +0.03, with z along the axis of Vzz. These counts move charge from anions to cations, so they compare only between sites with like neighbours, and to about 0.03 electron. A positive imbalance makes Vzz more positive, but uneven p orbitals, which aren't counted, often outweigh it.", "The isomer shift is against a source in Pt, from the density at the nucleus by a straight line that is fitted to the measured shifts of 12 sites. It misses those by nearly a fifth of their range, so the shift isn't given as a value."]}, "run_times": {"this_property": ["r²SCAN single point with electric field gradients (6 atoms, 4,500 k-points): 76 s on 4 vCPUs (Intel Xeon).", "r²SCAN single point with electric field gradients on a coarser k-mesh as a check (6 atoms, 1,936 k-points): 22 s on 4 vCPUs (Intel Xeon).", "r²SCAN single point (6 atoms, 972 k-points): 19 s on 4 vCPUs (AMD EPYC).", "Together these used 7.8 vCPU-minutes."]}}